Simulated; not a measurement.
{"formula": "CoRhGe", "space_group": "P4/nmm", "property": "orbital make-up of the electronic states", "method": {"name": "r²SCAN, with Löwdin's projections of the states", "program": "our DFT code", "known_error": "In our tests on 61 crystals, our DFT code and VASP agreed within 0.05 eV on a centre and 1 point on a share nine times in ten, but another choice of orbitals often changes a share by 10 to 60% of itself, and typically moves a centre by 0.1 eV, or by 0.3 for an early metal's d and 0.7 for a metal's p."}, "notes": ["Our DFT code projects the states on free atoms' orbitals, made orthogonal by Löwdin's method, and our own script averages over energy, so counts and shares are approximate.", "A shell's centre is the mean energy of the middle 80% of its filled states, over all its element's atoms, and its marks are the means around their 10% and 90% points. Its count includes its share of the bonds, so a formally empty shell has one too.", "Energies are from the Fermi level, and states are counted down to −12 eV, or −17 for Ge 4s and Ge 4p. A shell may have gaps between its marks, so its centre is a mean and needn't be a level. Weight in a distant band can pull a mark far out, and the centre too.", "Densities of states are of both spins, and are converged to about 5%, except beside narrow peaks and in dips. Those at the Fermi level are averaged over about 0.1 eV, so beside a steep edge they take in its tail.", "The rest of the states lies in shells that aren't named, such as most elements' outer s, or in no orbital, as between the atoms. Most metals' empty p shells aren't projected on, so their neighbours' counts and shares take in part of that weight.", "The remaining notes are on the crystal's structure and ground state.", "r²SCAN puts the magnetic metals Cr, Fe and Co too low in energy beside many of their compounds, so one that has been made can seem unstable, most of all where that element is among its competing phases.", "r²SCAN can give a metal moments that are too large, or that the real one lacks, and can choose the wrong order."], "caution": "The crystal's structure or ground state is in some doubt; see the notes after the results.", "values": {"filled_shells": {"Co 3d": {"electrons_per_atom": 7.8, "centre_eV": -2.58, "lower_mark_eV": -4.6, "upper_mark_eV": -0.7}, "Rh 4d": {"electrons_per_atom": 8.4, "centre_eV": -2.55, "lower_mark_eV": -5.0, "upper_mark_eV": -0.8}, "Ge 4s": {"electrons_per_atom": 1.4, "centre_eV": -9.85, "lower_mark_eV": -11.1, "upper_mark_eV": -5.3}, "Ge 4p": {"electrons_per_atom": 2.9, "centre_eV": -4.42, "lower_mark_eV": -6.4, "upper_mark_eV": -1.6}}, "states_at_the_fermi_level_per_eV_per_atom": 0.34, "mean_states_per_eV_per_atom_in_ranges_from_the_fermi_level": {"−1.5 to 0 eV": 1.12, "−0.3 to 0 eV": 0.59, "0 to 0.3 eV": 0.28, "0 to 1.5 eV": 0.51}, "shares_at_the_fermi_level_percent": {"Co 3d": 45, "Rh 4d": 33, "Ge 4p": 14, "Ge 4s": 3, "the rest": 5}, "states_at_the_fermi_level_per_eV_per_atom_of_its_element": {"Co 3d": 0.47, "Rh 4d": 0.34, "Ge 4s": 0.035, "Ge 4p": 0.14}}, "structure": {"origin_choice": 2, "cell": {"a": 3.537, "c": 6.373}, "sites": [["Co", "2a", 0.75, 0.25, 0], ["Rh", "2c", 0.25, 0.25, 0.3493], ["Ge", "2c", 0.25, 0.25, 0.73]], "relaxed_in": "r²SCAN", "starting_structure": "a calculated one from the Alexandria database"}, "ground_state": {"method": "r²SCAN", "program": "our DFT code", "energy_above_hull_meV_per_atom": 104, "magnetic_order": "ferromagnetic", "kind_of_order_is_decided_in_this_method": false}, "notes_on_the_results": {"notes": ["Within 1.5 eV of the Fermi level the density of states, per eV and atom and averaged over about 0.1 eV, is highest (1.84) at −1.05 eV. Within 1.5 eV of the Fermi level it is lowest (0.27) at +0.15 eV.", "The remaining notes are on the crystal's structure and ground state.", "The magnetic order is undecided, since an order that lay near or below parallel spins in rougher runs has no final run on this structure.", "A distortion to a lower symmetry strains the crystal by up to 0.5% and shifts atoms by up to 0.06 Å, which is averaged out in the structure that is given."]}, "run_times": {"this_property": ["Our DFT code, r²SCAN single point with density of states, with its SCF unconverged (24 atoms, 256 k-points, 1,372-point k-mesh for the density of states, spin-polarised): 15 min on 16 vCPUs (Intel Xeon).", "Our DFT code, r²SCAN single point with density of states (24 atoms, 256 k-points, 1,372-point k-mesh for the density of states, spin-polarised): 13 min on 32 vCPUs (Intel Xeon).", "Together these used 11 vCPU-hours."]}}